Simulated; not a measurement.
{"formula": "Ba13Sn8Si6As22", "space_group": "I-42m", "property": "orbital make-up of the electronic states", "method": {"name": "r²SCAN+rVV10, with Löwdin's projections of the states", "program": "our DFT code", "known_error": "In our tests on 61 crystals, our DFT code and VASP agreed within 0.05 eV on a centre and 1 point on a share nine times in ten, but another choice of orbitals often changes a share by 10 to 60% of itself, and typically moves a centre by 0.1 eV, or by 0.3 for an early metal's d and 0.7 for a metal's p."}, "notes": ["Our DFT code projects the states on free atoms' orbitals, made orthogonal by Löwdin's method, and our own script averages over energy, so counts and shares are approximate.", "A shell's centre is the mean energy of the middle 80% of its filled states, over all its element's atoms, and its marks are the means around their 10% and 90% points. Its count includes its share of the bonds, so a formally empty shell has one too.", "Energies are from the valence-band top, and states are counted down to −17 eV. A shell may have gaps between its marks, so its centre is a mean and needn't be a level. Weight in a distant band can pull a mark far out, and the centre too.", "The shares of the highest filled and the lowest empty state are means over any states that are degenerate with them. Those within 0.3 eV can differ, since a flatter band nearby can outweigh that state.", "The rest of the states lies in shells that aren't named, such as most elements' outer s, or in no orbital, as between the atoms. Most metals' empty p shells aren't projected on, so their neighbours' counts and shares take in part of that weight.", "The empty d shell of Ba is projected on for the shares, and not for the counts.", "The d shell of Ba is wide enough to take in part of the neighbours' states, so its weight in the filled states can be too high.", "These states are calculated without spin–orbit coupling, which would split Ba 5p and Sn 5p."], "caution": "The crystal's structure or ground state is in some doubt; see the notes after the results.", "values": {"filled_shells": {"Ba 5p": {"electrons_per_atom": 6.0, "centre_eV": -13.6, "lower_mark_eV": -13.9, "upper_mark_eV": -12.8}, "Sn 5s": {"electrons_per_atom": 1.7, "centre_eV": -6.37, "lower_mark_eV": -10.4, "upper_mark_eV": -1.5}, "Sn 5p": {"electrons_per_atom": 2.4, "centre_eV": null, "lower_mark_eV": null, "upper_mark_eV": -0.8}, "Si 3p": {"electrons_per_atom": 2.5, "centre_eV": null, "lower_mark_eV": null, "upper_mark_eV": -2.0}, "As 4s": {"electrons_per_atom": 1.7, "centre_eV": -10.21, "lower_mark_eV": -12.5, "upper_mark_eV": -5.1}, "As 4p": {"electrons_per_atom": 4.1, "centre_eV": -2.27, "lower_mark_eV": -5.9, "upper_mark_eV": -0.6}}, "shares_within_0.3_eV_of_the_valence_band_top_percent": {"As 4p": 68, "Ba 5d": 10, "Sn 5p": 8, "Sn 5s": 7, "Si 3p": 1, "As 4s": 1, "the rest": 4}, "shares_within_0.3_eV_of_the_conduction_band_bottom_percent": {"Ba 5d": 36, "Sn 5p": 24, "As 4p": 17, "As 4s": 6, "Sn 5s": 2, "Si 3p": 1, "the rest": 13}, "shares_of_the_highest_filled_state_percent": {"As 4p": 69, "Sn 5s": 9, "Ba 5d": 8, "Sn 5p": 8, "As 4s": 1, "the rest": 5}, "shares_of_the_lowest_empty_state_percent": {"Ba 5d": 45, "Sn 5p": 23, "As 4p": 14, "As 4s": 7, "Si 3p": 1, "the rest": 10}}, "structure": {"cell": {"a": 14.488, "c": 13.624}, "sites": [["Ba", "2a", 0, 0, 0], ["Ba", "8i", 0.1675, 0.1675, 0.326], ["Ba", "16j", 0.1255, 0.367, 0.5844], ["Sn", "16j", 0.0497, 0.2279, 0.8334], ["Si", "4d", 0, 0.5, 0.25], ["Si", "8i", 0.0846, 0.0846, 0.5994], ["As", "4e", 0, 0, 0.2844], ["As", "8g", 0.1868, 0, 0.5], ["As", "8i", 0.1695, 0.1695, 0.9738], ["As", "8i", 0.1791, 0.1791, 0.6981], ["As", "16j", 0.0922, 0.3982, 0.3444]], "relaxed_in": "r²SCAN+rVV10", "starting_structure": "a measured one from the Crystallography Open Database"}, "ground_state": {"method": "r²SCAN+rVV10", "program": "our DFT code", "energy_above_hull_meV_per_atom": 0, "magnetic_order": "none"}, "notes_on_the_results": {"notes": ["Part of Sn 5p lies far down, among the s bands, which pull its lower mark down to −9.8 eV, and can pull its centre too, which comes out at −2.94 eV, so neither is given as a value.", "Part of Si 3p lies far down, among the s bands, which pull its lower mark down to −11.2 eV, and can pull its centre too, which comes out at −5.21 eV, so neither is given as a value.", "The highest energy at which Ba 5p holds most of the states is −13.36 eV, and the next band begins 0.50 eV above that.", "The remaining notes are on the crystal's structure and ground state.", "At its size, the gap in r²SCAN+rVV10 is typically 20 to 40% too narrow, by our tests, and can be under half the real one."]}, "run_times": {"this_property": ["Our DFT code, r²SCAN+rVV10 single point with density of states, 2 runs (49 atoms, 3×3×3 k-mesh, 6×6×6 k-mesh for the density of states): 10 to 11 min each on 16 vCPUs (AMD EPYC).", "Of these, the runs added for the analysis of the shells (methods run: r²SCAN+rVV10) used 3.0 vCPU-hours.", "Of these, the runs added for the analysis of the band edges (methods run: r²SCAN+rVV10) used 2.7 vCPU-hours.", "A calculation may also rest on runs that weren't added for it."]}}